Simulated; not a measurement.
{"material": "Au₃Cu on 4H-SiC(000-1)", "family": "contacts to silicon carbide", "design": {"semiconductor": "4H-SiC", "face": "(000-1)", "contact": "Au3Cu"}, "name": "Au₃Cu on 4H-SiC(000-1)", "semiconductor": "4H-SiC", "semiconductor_face": "(000-1)", "contact": "Au3Cu", "contact_structure": "relaxed from COD 1510492", "contact_space_group": "Pm-3m", "spin": "none, so any magnetic order is left out", "terminating_element": null, "segregated_element": null, "method": "Periodic cells of alternating semiconductor and contact, each with two interfaces and its own orientation of the contact, which takes the strain. The learned potential PET-MAD chose each cell's endings and arrangement. Our DFT code then relaxed all but the semiconductor's middle in r²SCAN (PAW, 480 eV). That build's own runs of the bulk crystals set its energies and levels against tables of the crystals' lattices, energies of formation and HSE06 band edges. Those tables and the comparison with measurements were made beforehand, with older builds of our DFT code. The potential searched cell 3 twice, on slabs with 6 and with 12 Å of the contact, and the first structure was kept unless the second was over 0.02 J/m² lower by that potential. A barrier joins r²SCAN's Fermi level to the bulk's HSE06 band edges through the electrostatic potential in that middle, with spin–orbit coupling in the valence edge. It is the named face's, and the interface energy is the mean of that face's and the opposite one's. The interface energy is against the bulk semiconductor and the strained contact, whose strain energy is the learned potential's, at the chemical potentials given, which are in the middle of any range that is left free, and against the pure element for any added atoms. That with no reservoir has each cell at the potentials that favour it least, of those that the two crystals allow. A relaxation has settled once its forces are under 0.12 eV/Å and the next step promises under 0.03 eV, or once they are under 0.35 eV/Å and two steps have gained under 0.03 eV.", "check_against_measurements": {"summary": "This method failed its comparison with measurements on such contacts. Against 8 published barriers of cleanly laid or reacted contacts on bare 6H-SiC, it was 0.39 eV off (root mean square), and 0.18 eV too high on average. Seven more, on oxygen-covered 3C-SiC, were 0.71 eV too low. Over all 15, the difference between two contacts was 0.51 eV off, which is worse than the 0.41 eV of predicting none, and had the right sign in only 12 of 23 pairs that differ by 0.2 eV or more. Most compounds, and interface energies, are unchecked. The calculated gaps are 0.11 to 0.14 eV under the measured ones in Hara's thesis (Kyoto University). So these values are this method's, and aren't known to be a real contact's.", "properties": {}}, "notes": ["on this polar face the barrier is rough, as the potential's slope in the semiconductor's middle is followed in a straight line to the face", "every interface is clean and at 0 K; the search lets the outer 3 to 4 Å of each crystal mix, which for a reactive metal can take up most or all of the contact, as that may be only 11 Å thick", "the search is short and can miss the lowest arrangement, and the barriers have no image lowering or band bending", "the k-mesh is shifted to leave out the zone's centre, so states at a band's very edge aren't sampled; a negative barrier means that the Fermi level lies in the band, and its size is rough", "VASP supplied the band edges' small steps from the k-mesh to the true extrema, and the spin–orbit shift", "the search could add or remove outer atoms, so the element that meets the contact needn't be the one that usually ends this face"], "caution": "Some of these results are doubtful; see the notes after them.", "electron_barrier_eV": 1.55, "hole_barrier_eV": 1.59, "hse06_band_gap_eV": 3.14, "interface_energy_J_per_m2": 1.23, "interface_energy_with_no_reservoir_J_per_m2": 1.51, "values_are": "means over the cells", "cells_without_a_result": 0, "barrier_standard_error_eV": 0.32, "barrier_standard_error_is": "from these cells' scatter", "chemical_potentials_against_the_elements_eV": {"Si": -0.36, "C": -0.36, "Au": -0.01, "Cu": -0.05}, "cells": [{"contact_face": "(100)", "contact_strains_percent": [-2.4, -6.1], "area_angstrom2": 73.7, "formula": "C72Au49Cu18Si81", "electron_barrier_eV": 0.92, "hole_barrier_eV": 2.21, "interface_energy_J_per_m2": 1.38, "rough_electron_barrier_at_the_opposite_face_eV": 1.59, "k_mesh": [6, 2, 1], "largest_force_eV_per_angstrom": 0.084, "relaxation_settled": true, "thickest_mixed_layer_angstrom": 0.0, "contact_atoms": 67, "contact_atoms_over_3.6_angstrom_from_the_semiconductors": 47, "structure_from_the_learned_potential": {"lattice_angstrom": [[4.614, 2.664, 0.0], [-9.227, 10.655, 0.0], [2.511, -2.678, 36.939]], "species": ["Cu", "Cu", "Cu", "Cu", "Cu", "Au", "Au", "Au", "Au", "Au", "Cu", "Au", "Au", "Au", "Au", "Au", "Au", "Au", "Au", "Au", "Si", "Si", "Si", "Si", "Si", "Si", "Si", "Si", "Si", "C", "C", "C", "C", "C", "C", "C", "C", "C", "Si", "Si", "Si", "Si", "Si", "Si", "Si", "Si", "Si", "C", "C", "C", "C", "C", "C", "C", "C", "C", "Si", "Si", "Si", "Si", "Si", "Si", "Si", "Si", "Si", "C", "C", "C", "C", "C", "C", "C", "C", "C", "Si", "Si", "Si", "Si", "Si", "Si", "Si", "Si", "Si", "C", "C", "C", "C", "C", "C", "C", "C", "C", "Si", "Si", "Si", "Si", "Si", "Si", "Si", "Si", "Si", "C", "C", "C", "C", "C", "C", "C", "C", "C", "Si", "Si", "Si", "Si", "Si", "Si", "Si", "Si", "Si", "C", "C", "C", "C", "C", "C", "C", "C", "C", "Si", "Si", "Si", "Si", "Si", "Si", "Si", "Si", "Si", "C", "C", "C", "C", "C", "C", "C", "C", "C", "Si", "Si", "Si", "Si", "Si", "Si", "Si", "Si", "Si", "C", "C", "C", "C", "C", "C", "C", "C", "C", "Si", "Si", "Si", "Si", "Si", "Si", "Si", "Si", "Si", "Au", "Au", "Au", "Au", "Cu", "Cu", "Au", "Au", "Au", "Au", "Au", "Au", "Cu", "Cu", "Cu", "Cu", "Cu", "Au", "Au", "Au", "Au", "Au", "Au", "Au", "Au", "Au", "Au", "Cu", "Au", "Cu", "Au", "Cu", "Au", "Cu", "Au", "Cu", "Au", "Au", "Au", "Au", "Au", "Au", "Au", "Au", "Au", "Au", "Au"], "cartesian_positions_angstrom": [[3.107, 2.677, -15.125], [-7.078, 9.59, -15.118], [-0.575, 3.744, -15.11], [-3.359, 8.506, -15.076], [0.306, 7.472, -15.052], [-1.966, 6.119, -15.023], [-5.703, 7.202, -15.015], [-4.758, 10.917, -14.97], [1.728, 5.08, -14.966], [0.798, 1.339, -14.966], [-3.837, 6.65, -13.154], [-1.552, 8.002, -12.87], [-0.217, 5.379, -12.825], [-2.82, 10.662, -12.823], [1.621, 3.078, -12.803], [-4.672, 12.927, -12.805], [-6.65, 11.012, -12.786], [-0.993, 2.302, -12.782], [-4.849, 8.88, -12.745], [-2.765, 4.452, -12.737], [-1.542, 7.994, -10.44], [-3.054, 5.305, -10.431], [-4.61, 8.04, -10.426], [-0.004, 5.331, -10.393], [-6.17, 10.672, -10.393], [-3.064, 10.655, -10.391], [-4.618, 13.305, -10.387], [1.538, 2.693, -10.385], [-1.505, 2.647, -10.386], [-4.6, 6.23, -9.836], [-1.54, 6.221, -9.78], [1.521, 0.907, -9.766], [1.551, 6.197, -9.766], [-4.613, 11.531, -9.765], [-3.066, 8.883, -9.765], [-6.157, 8.896, -9.755], [0.002, 3.565, -9.745], [3.084, 3.543, -9.742], [-4.609, 6.222, -7.907], [-1.542, 6.219, -7.883], [-3.074, 8.88, -7.875], [-3.072, 3.551, -7.869], [1.533, 0.894, -7.863], [-4.614, 11.54, -7.865], [-6.151, 8.884, -7.864], [-0.001, 3.558, -7.855], [3.077, 3.552, -7.852], [-0.001, 7.111, -7.272], [-6.146, 7.104, -7.264], [-3.079, 7.104, -7.263], [-7.693, 9.771, -7.251], [-1.54, 4.447, -7.251], [-6.152, 12.428, -7.247], [-4.611, 9.767, -7.248], [-0.002, 1.781, -7.241], [1.538, 4.442, -7.242], [0.0, 1.778, -5.346], [-7.689, 9.768, -5.352], [-6.151, 12.43, -5.349], [-6.148, 7.102, -5.359], [-4.612, 9.768, -5.352], [-0.0, 7.109, -5.363], [-3.076, 7.104, -5.36], [1.538, 4.443, -5.347], [-1.539, 4.444, -5.353], [1.538, 0.888, -4.719], [-6.151, 8.878, -4.724], [-4.613, 11.543, -4.72], [-4.612, 6.217, -4.725], [-3.074, 8.879, -4.726], [-3.078, 3.556, -4.724], [-1.537, 6.219, -4.726], [3.076, 3.552, -4.719], [-0.001, 3.555, -4.72], [1.538, 0.888, -2.832], [-6.152, 8.879, -2.832], [-4.614, 11.543, -2.832], [-4.614, 6.215, -2.832], [-3.076, 8.879, -2.832], [-3.076, 3.552, -2.832], [-1.538, 6.215, -2.832], [3.076, 3.552, -2.832], [0.0, 3.552, -2.832], [-6.152, 10.655, -2.209], [-4.614, 7.991, -2.209], [-3.076, 10.655, -2.209], [-3.076, 5.327, -2.209], [-1.538, 7.991, -2.209], [-1.538, 2.664, -2.209], [0.0, 5.327, -2.209], [0.0, 0.0, -2.209], [1.538, 2.664, -2.209], [-6.152, 10.655, -0.315], [-4.614, 7.991, -0.315], [-3.076, 10.655, -0.315], [-3.076, 5.327, -0.315], [-1.538, 7.991, -0.315], [-1.538, 2.664, -0.315], [0.0, 5.327, -0.315], [0.0, 0.0, -0.315], [1.538, 2.664, -0.315], [1.538, 0.888, 0.315], [-6.152, 8.879, 0.315], [-4.614, 11.543, 0.315], [-4.614, 6.215, 0.315], [-3.076, 8.879, 0.315], [-3.076, 3.552, 0.315], [-1.538, 6.215, 0.315], [3.076, 3.552, 0.315], [0.0, 3.552, 0.315], [1.538, 0.888, 2.203], [-6.152, 8.879, 2.203], [-4.614, 11.543, 2.203], [-4.614, 6.215, 2.203], [-3.076, 8.879, 2.203], [-3.076, 3.552, 2.203], [-1.538, 6.215, 2.203], [3.076, 3.552, 2.203], [0.0, 3.552, 2.203], [0.0, 1.776, 2.826], [-7.69, 9.767, 2.826], [-6.152, 12.431, 2.826], [-6.152, 7.103, 2.826], [-4.614, 9.767, 2.826], [0.0, 7.103, 2.826], [-3.076, 7.103, 2.826], [1.538, 4.44, 2.826], [-1.538, 4.44, 2.826], [0.002, 1.778, 4.717], [-7.689, 9.762, 4.711], [-6.155, 12.431, 4.712], [-6.15, 7.102, 4.719], [-4.622, 9.762, 4.711], [-0.002, 7.109, 4.72], [-3.077, 7.101, 4.723], [1.54, 4.438, 4.712], [-1.529, 4.444, 4.72], [1.534, 0.883, 5.348], [-6.158, 8.871, 5.368], [-4.616, 11.54, 5.33], [-4.615, 6.215, 5.382], [-3.079, 8.881, 5.341], [-3.071, 3.552, 5.33], [-1.536, 6.22, 5.375], [3.077, 3.554, 5.354], [0.008, 3.553, 5.373], [-3.066, 3.548, 7.194], [-4.622, 11.534, 7.198], [-3.089, 8.89, 7.214], [-7.692, 11.523, 7.231], [3.083, 3.544, 7.237], [-1.538, 6.225, 7.268], [0.02, 3.548, 7.268], [-6.164, 8.864, 7.262], [-4.614, 6.219, 7.282], [-6.152, 10.643, 7.832], [-3.067, 5.314, 7.868], [-1.529, 2.662, 7.863], [0.015, 5.336, 7.87], [-4.613, 13.298, 7.858], [1.557, 2.64, 7.874], [-4.609, 8.0, 7.882], [-1.559, 8.012, 7.897], [-3.107, 10.658, 7.881], [-3.057, 4.887, 9.704], [-5.992, 10.84, 9.704], [1.892, 2.35, 9.71], [0.252, 5.588, 9.73], [-4.881, 13.069, 9.715], [-1.689, 2.897, 9.73], [-4.34, 8.282, 9.739], [-1.894, 8.177, 9.755], [-3.449, 10.516, 9.76], [-0.013, 1.713, 11.177], [-7.622, 9.832, 11.223], [1.63, 4.217, 11.234], [-5.981, 7.398, 11.234], [-1.147, 4.627, 11.294], [-0.379, 7.303, 11.309], [-3.044, 6.593, 11.325], [-3.113, 4.34, 13.156], [-5.098, 12.925, 13.133], [-5.667, 9.444, 13.157], [-2.214, 8.34, 13.276], [0.308, 3.426, 13.399], [-3.392, 10.791, 13.363], [-7.436, 11.643, 13.332], [-0.929, 5.904, 13.465], [2.785, 4.636, 13.511], [-4.508, 6.938, 13.496], [-0.372, 7.704, 15.46], [0.943, 5.282, 15.478], [-1.392, 3.977, 15.546], [-0.028, 1.523, 15.52], [-7.735, 9.872, 15.48], [-1.686, 10.163, 15.476], [-4.008, 8.858, 15.452], [-2.707, 6.406, 15.476], [2.299, 2.819, 15.423], [-5.425, 11.196, 15.352], [-0.88, 5.846, 17.624], [-3.198, 4.52, 17.628], [2.814, 4.759, 17.623], [0.526, 3.432, 17.618], [-3.556, 10.688, 17.602], [-5.859, 9.373, 17.6], [-4.531, 6.945, 17.608], [-2.222, 8.272, 17.619], [-7.354, 11.68, 17.609], [-5.054, 12.982, 17.605], [-0.401, 7.732, 19.764], [0.972, 5.309, 19.75], [-1.332, 3.971, 19.756], [0.045, 1.576, 19.752], [-7.754, 9.876, 19.746], [-1.782, 10.136, 19.752], [-4.072, 8.771, 19.769], [-2.691, 6.38, 19.761], [2.367, 2.898, 19.763], [-5.432, 11.179, 19.785]]}, "structure_relaxed_in_r2scan": {"lattice_angstrom": [[4.614, 2.664, 0.0], [-9.227, 10.655, 0.0], [2.52, -2.683, 36.822]], "species": ["Cu", "Cu", "Cu", "Cu", "Cu", "Au", "Au", "Au", "Au", "Au", "Cu", "Au", "Au", "Au", "Au", "Au", "Au", "Au", "Au", "Au", "Si", "Si", "Si", "Si", "Si", "Si", "Si", "Si", "Si", "C", "C", "C", "C", "C", "C", "C", "C", "C", "Si", "Si", "Si", "Si", "Si", "Si", "Si", "Si", "Si", "C", "C", "C", "C", "C", "C", "C", "C", "C", "Si", "Si", "Si", "Si", "Si", "Si", "Si", "Si", "Si", "C", "C", "C", "C", "C", "C", "C", "C", "C", "Si", "Si", "Si", "Si", "Si", "Si", "Si", "Si", "Si", "C", "C", "C", "C", "C", "C", "C", "C", "C", "Si", "Si", "Si", "Si", "Si", "Si", "Si", "Si", "Si", "C", "C", "C", "C", "C", "C", "C", "C", "C", "Si", "Si", "Si", "Si", "Si", "Si", "Si", "Si", "Si", "C", "C", "C", "C", "C", "C", "C", "C", "C", "Si", "Si", "Si", "Si", "Si", "Si", "Si", "Si", "Si", "C", "C", "C", "C", "C", "C", "C", "C", "C", "Si", "Si", "Si", "Si", "Si", "Si", "Si", "Si", "Si", "C", "C", "C", "C", "C", "C", "C", "C", "C", "Si", "Si", "Si", "Si", "Si", "Si", "Si", "Si", "Si", "Au", "Au", "Au", "Au", "Cu", "Cu", "Au", "Au", "Au", "Au", "Au", "Au", "Cu", "Cu", "Cu", "Cu", "Cu", "Au", "Au", "Au", "Au", "Au", "Au", "Au", "Au", "Au", "Au", "Cu", "Au", "Cu", "Au", "Cu", "Au", "Cu", "Au", "Cu", "Au", "Au", "Au", "Au", "Au", "Au", "Au", "Au", "Au", "Au", "Au"], "cartesian_positions_angstrom": [[3.108, 2.662, -15.082], [-7.076, 9.619, -15.079], [-0.584, 3.751, -15.068], [-3.345, 8.509, -15.022], [0.266, 7.467, -14.988], [-2.006, 6.111, -14.947], [-5.687, 7.226, -14.927], [-4.743, 10.913, -14.899], [1.721, 5.083, -14.898], [0.79, 1.354, -14.896], [-3.863, 6.641, -13.068], [-1.578, 8.006, -12.835], [-0.228, 5.345, -12.794], [-2.797, 10.718, -12.785], [1.622, 3.074, -12.758], [-4.669, 12.945, -12.771], [-6.637, 11.018, -12.756], [-1.002, 2.309, -12.739], [-4.801, 8.907, -12.697], [-2.794, 4.435, -12.709], [-1.548, 7.991, -10.442], [-3.055, 5.307, -10.438], [-4.611, 8.036, -10.429], [-0.002, 5.323, -10.396], [-6.164, 10.664, -10.395], [-3.072, 10.652, -10.392], [-4.618, 13.306, -10.386], [1.534, 2.681, -10.38], [-1.511, 2.644, -10.384], [-4.604, 6.225, -9.839], [-1.54, 6.219, -9.781], [1.522, 0.901, -9.759], [1.549, 6.194, -9.765], [-4.614, 11.53, -9.76], [-3.066, 8.88, -9.758], [-6.16, 8.891, -9.748], [-0.001, 3.56, -9.737], [3.082, 3.538, -9.735], [-4.608, 6.221, -7.911], [-1.54, 6.218, -7.888], [-3.071, 8.877, -7.877], [-3.07, 3.545, -7.872], [1.532, 0.893, -7.864], [-4.613, 11.535, -7.868], [-6.152, 8.882, -7.866], [-0.002, 3.556, -7.856], [3.078, 3.547, -7.853], [0.002, 7.108, -7.268], [-6.145, 7.101, -7.257], [-3.076, 7.102, -7.256], [-7.692, 9.769, -7.242], [-1.54, 4.445, -7.244], [-6.151, 12.424, -7.239], [-4.61, 9.763, -7.241], [-0.002, 1.779, -7.232], [1.54, 4.438, -7.234], [-0.0, 1.777, -5.344], [-7.69, 9.767, -5.35], [-6.151, 12.428, -5.348], [-6.148, 7.101, -5.359], [-4.612, 9.765, -5.351], [-0.0, 7.107, -5.364], [-3.077, 7.102, -5.36], [1.538, 4.441, -5.346], [-1.539, 4.443, -5.352], [1.538, 0.888, -4.715], [-6.151, 8.877, -4.72], [-4.613, 11.541, -4.716], [-4.612, 6.215, -4.721], [-3.073, 8.877, -4.721], [-3.078, 3.554, -4.72], [-1.536, 6.218, -4.722], [3.076, 3.55, -4.715], [-0.001, 3.554, -4.715], [1.538, 0.888, -2.832], [-6.152, 8.879, -2.832], [-4.614, 11.543, -2.832], [-4.614, 6.215, -2.832], [-3.076, 8.879, -2.832], [-3.076, 3.552, -2.832], [-1.538, 6.215, -2.832], [3.076, 3.552, -2.832], [0.0, 3.552, -2.832], [-6.152, 10.655, -2.209], [-4.614, 7.991, -2.209], [-3.076, 10.655, -2.209], [-3.076, 5.327, -2.209], [-1.538, 7.991, -2.209], [-1.538, 2.664, -2.209], [0.0, 5.327, -2.209], [0.0, 0.0, -2.209], [1.538, 2.664, -2.209], [-6.152, 10.655, -0.315], [-4.614, 7.991, -0.315], [-3.076, 10.655, -0.315], [-3.076, 5.327, -0.315], [-1.538, 7.991, -0.315], [-1.538, 2.664, -0.315], [0.0, 5.327, -0.315], [0.0, 0.0, -0.315], [1.538, 2.664, -0.315], [1.538, 0.888, 0.315], [-6.152, 8.879, 0.315], [-4.614, 11.543, 0.315], [-4.614, 6.215, 0.315], [-3.076, 8.879, 0.315], [-3.076, 3.552, 0.315], [-1.538, 6.215, 0.315], [3.076, 3.552, 0.315], [0.0, 3.552, 0.315], [1.538, 0.888, 2.203], [-6.152, 8.879, 2.203], [-4.614, 11.543, 2.203], [-4.614, 6.215, 2.203], [-3.076, 8.879, 2.203], [-3.076, 3.552, 2.203], [-1.538, 6.215, 2.203], [3.076, 3.552, 2.203], [0.0, 3.552, 2.203], [0.0, 1.776, 2.826], [-7.69, 9.767, 2.826], [-6.152, 12.431, 2.826], [-6.152, 7.103, 2.826], [-4.614, 9.767, 2.826], [0.0, 7.103, 2.826], [-3.076, 7.103, 2.826], [1.538, 4.44, 2.826], [-1.538, 4.44, 2.826], [-0.001, 1.776, 4.726], [-7.691, 9.766, 4.713], [-6.159, 12.43, 4.719], [-6.15, 7.102, 4.715], [-4.621, 9.764, 4.707], [-0.005, 7.108, 4.722], [-3.08, 7.099, 4.723], [1.537, 4.435, 4.716], [-1.532, 4.444, 4.723], [1.532, 0.882, 5.368], [-6.157, 8.874, 5.348], [-4.617, 11.541, 5.325], [-4.619, 6.214, 5.38], [-3.079, 8.882, 5.329], [-3.075, 3.551, 5.328], [-1.54, 6.222, 5.374], [3.074, 3.552, 5.36], [0.003, 3.553, 5.372], [-3.072, 3.551, 7.193], [-4.621, 11.533, 7.192], [-3.088, 8.893, 7.196], [-7.698, 11.512, 7.267], [3.078, 3.542, 7.248], [-1.547, 6.23, 7.273], [0.007, 3.548, 7.271], [-6.161, 8.871, 7.236], [-4.621, 6.221, 7.288], [-6.139, 10.635, 7.837], [-3.074, 5.313, 7.866], [-1.543, 2.665, 7.865], [0.01, 5.341, 7.862], [-4.629, 13.283, 7.877], [1.543, 2.646, 7.889], [-4.611, 8.008, 7.854], [-1.573, 8.017, 7.903], [-3.09, 10.663, 7.847], [-3.082, 4.887, 9.706], [-5.833, 10.672, 9.713], [1.835, 2.471, 9.745], [0.232, 5.604, 9.716], [-4.934, 12.986, 9.742], [-1.657, 2.91, 9.732], [-4.389, 8.329, 9.706], [-1.956, 8.208, 9.764], [-3.331, 10.541, 9.731], [0.007, 1.67, 11.139], [-7.585, 9.893, 11.206], [1.611, 4.33, 11.266], [-5.964, 7.402, 11.254], [-1.179, 4.644, 11.271], [-0.409, 7.307, 11.299], [-3.062, 6.606, 11.327], [-3.094, 4.34, 13.143], [-5.04, 12.941, 13.147], [-5.656, 9.456, 13.184], [-2.192, 8.329, 13.286], [0.306, 3.368, 13.386], [-3.367, 10.784, 13.334], [-7.383, 11.669, 13.351], [-0.882, 5.872, 13.452], [2.777, 4.599, 13.536], [-4.505, 6.97, 13.513], [-0.352, 7.701, 15.429], [0.955, 5.269, 15.459], [-1.389, 3.976, 15.542], [-0.045, 1.519, 15.537], [-7.719, 9.891, 15.461], [-1.685, 10.166, 15.469], [-3.994, 8.848, 15.468], [-2.685, 6.402, 15.445], [2.296, 2.793, 15.426], [-5.392, 11.193, 15.348], [-0.878, 5.837, 17.609], [-3.21, 4.529, 17.611], [2.821, 4.765, 17.631], [0.538, 3.442, 17.604], [-3.549, 10.681, 17.586], [-5.869, 9.377, 17.585], [-4.513, 6.958, 17.594], [-2.182, 8.26, 17.601], [-7.365, 11.672, 17.611], [-5.058, 12.962, 17.596], [-0.386, 7.736, 19.755], [0.966, 5.312, 19.736], [-1.335, 3.964, 19.721], [0.051, 1.573, 19.714], [-7.757, 9.865, 19.733], [-1.769, 10.14, 19.724], [-4.056, 8.774, 19.72], [-2.673, 6.382, 19.734], [2.364, 2.909, 19.752], [-5.439, 11.177, 19.759]]}}, {"contact_face": "(110)", "contact_strains_percent": [2.3, -6.1], "area_angstrom2": 65.5, "formula": "C64Au38Cu12Si70", "electron_barrier_eV": 1.79, "hole_barrier_eV": 1.34, "interface_energy_J_per_m2": 1.5, "rough_electron_barrier_at_the_opposite_face_eV": 1.69, "k_mesh": [6, 2, 1], "largest_force_eV_per_angstrom": 0.076, "relaxation_settled": true, "thickest_mixed_layer_angstrom": 0.0, "contact_atoms": 50, "contact_atoms_over_3.6_angstrom_from_the_semiconductors": 30, "structure_from_the_learned_potential": {"lattice_angstrom": [[4.614, 2.664, 0.0], [-6.152, 10.655, 0.0], [1.484, -5.376, 34.648]], "species": ["Au", "Au", "Au", "Au", "Au", "Au", "Cu", "Cu", "Cu", "Au", "Au", "Au", "Au", "Au", "Au", "Au", "Au", "Si", "Si", "Si", "Si", "Si", "Si", "Si", "Si", "C", "C", "C", "C", "C", "C", "C", "C", "Si", "Si", "Si", "Si", "Si", "Si", "Si", "Si", "C", "C", "C", "C", "C", "C", "C", "C", "Si", "Si", "Si", "Si", "Si", "Si", "Si", "Si", "C", "C", "C", "C", "C", "C", "C", "C", "Si", "Si", "Si", "Si", "Si", "Si", "Si", "Si", "C", "C", "C", "C", "C", "C", "C", "C", "Si", "Si", "Si", "Si", "Si", "Si", "Si", "Si", "C", "C", "C", "C", "C", "C", "C", "C", "Si", "Si", "Si", "Si", "Si", "Si", "Si", "Si", "C", "C", "C", "C", "C", "C", "C", "C", "Si", "Si", "Si", "Si", "Si", "Si", "Si", "Si", "C", "C", "C", "C", "C", "C", "C", "C", "Si", "Si", "Si", "Si", "Si", "Si", "Si", "Si", "C", "C", "C", "C", "C", "C", "C", "C", "Si", "Si", "Si", "Si", "Si", "Si", "Au", "Au", "Cu", "Au", "Au", "Cu", "Au", "Cu", "Au", "Au", "Au", "Au", "Au", "Au", "Au", "Cu", "Cu", "Cu", "Au", "Au", "Au", "Au", "Au", "Au", "Au", "Au", "Au", "Cu", "Cu", "Cu", "Au", "Au", "Au"], "cartesian_positions_angstrom": [[0.866, 6.918, -15.504], [0.488, 2.128, -15.334], [-3.457, 9.117, -15.357], [3.056, 3.118, -15.361], [-1.563, 11.325, -15.124], [-2.052, 6.55, -15.054], [-1.189, 4.134, -14.895], [-0.154, 9.2, -14.87], [1.339, 4.692, -14.267], [-1.138, 2.534, -12.833], [1.331, 7.805, -12.838], [1.723, 2.539, -12.794], [-1.54, 13.25, -12.822], [-4.572, 8.152, -12.785], [-3.093, 10.652, -12.796], [-1.63, 8.239, -12.796], [-0.507, 5.611, -12.769], [-1.522, 2.655, -10.43], [1.525, 7.988, -10.434], [1.555, 2.66, -10.401], [-0.012, 5.337, -10.413], [-4.603, 7.998, -10.39], [-6.141, 10.652, -10.401], [-3.079, 10.662, -10.382], [-1.544, 8.017, -10.384], [1.545, 6.205, -9.799], [0.009, 3.558, -9.792], [-1.554, 6.227, -9.779], [3.087, 3.55, -9.769], [-1.536, 11.543, -9.764], [0.003, 8.884, -9.765], [-4.615, 11.543, -9.756], [-3.076, 8.892, -9.744], [1.541, 6.214, -7.892], [0.001, 3.556, -7.886], [3.079, 3.554, -7.874], [-1.542, 6.219, -7.879], [0.003, 8.882, -7.871], [-1.537, 11.546, -7.865], [-4.614, 11.546, -7.863], [-3.075, 8.884, -7.856], [-1.539, 4.441, -7.266], [0.001, 7.102, -7.264], [1.538, 4.441, -7.262], [-0.001, 1.782, -7.255], [-3.076, 12.434, -7.25], [-3.076, 7.106, -7.248], [-1.535, 9.77, -7.247], [-4.616, 9.771, -7.244], [-3.076, 12.433, -5.352], [-0.001, 1.78, -5.355], [-1.536, 9.769, -5.35], [-4.614, 9.77, -5.349], [0.002, 7.102, -5.36], [-3.075, 7.103, -5.351], [1.538, 4.442, -5.36], [-1.538, 4.44, -5.361], [-1.538, 11.545, -4.72], [1.536, 0.892, -4.722], [0.0, 8.877, -4.723], [-3.075, 8.88, -4.721], [1.539, 6.216, -4.726], [-1.536, 6.215, -4.725], [3.075, 3.554, -4.724], [0.0, 3.555, -4.725], [-1.538, 11.543, -2.832], [1.538, 0.888, -2.832], [0.0, 8.879, -2.832], [-3.076, 8.879, -2.832], [1.538, 6.215, -2.832], [-1.538, 6.215, -2.832], [3.076, 3.552, -2.832], [0.0, 3.552, -2.832], [0.0, 10.655, -2.209], [-3.076, 10.655, -2.209], [-3.076, 5.327, -2.209], [-1.538, 7.991, -2.209], [-1.538, 2.664, -2.209], [0.0, 5.327, -2.209], [0.0, 0.0, -2.209], [1.538, 2.664, -2.209], [0.0, 10.655, -0.315], [-3.076, 10.655, -0.315], [-3.076, 5.327, -0.315], [-1.538, 7.991, -0.315], [-1.538, 2.664, -0.315], [0.0, 5.327, -0.315], [0.0, 0.0, -0.315], [1.538, 2.664, -0.315], [-1.538, 11.543, 0.315], [1.538, 0.888, 0.315], [0.0, 8.879, 0.315], [-3.076, 8.879, 0.315], [1.538, 6.215, 0.315], [-1.538, 6.215, 0.315], [3.076, 3.552, 0.315], [0.0, 3.552, 0.315], [-1.538, 11.543, 2.203], [1.538, 0.888, 2.203], [0.0, 8.879, 2.203], [-3.076, 8.879, 2.203], [1.538, 6.215, 2.203], [-1.538, 6.215, 2.203], [3.076, 3.552, 2.203], [0.0, 3.552, 2.203], [-3.076, 12.431, 2.826], [0.0, 1.776, 2.826], [-1.538, 9.767, 2.826], [-4.614, 9.767, 2.826], [0.0, 7.103, 2.826], [-3.076, 7.103, 2.826], [1.538, 4.44, 2.826], [-1.538, 4.44, 2.826], [-3.07, 12.434, 4.734], [-0.004, 1.767, 4.725], [-1.536, 9.775, 4.726], [-4.618, 9.762, 4.725], [0.002, 7.11, 4.717], [-3.085, 7.108, 4.717], [1.541, 4.435, 4.727], [-1.537, 4.431, 4.714], [-1.54, 11.544, 5.372], [1.541, 0.888, 5.342], [-0.003, 8.877, 5.362], [-3.069, 8.884, 5.343], [1.539, 6.212, 5.358], [-1.539, 6.211, 5.317], [3.07, 3.558, 5.387], [0.001, 3.542, 5.355], [-1.544, 6.206, 7.181], [-4.626, 11.525, 7.224], [0.006, 3.54, 7.244], [1.533, 6.214, 7.249], [-3.088, 8.871, 7.234], [-0.01, 8.895, 7.275], [3.087, 3.55, 7.314], [-1.524, 11.551, 7.307], [-4.599, 7.988, 7.824], [-0.011, 5.321, 7.822], [0.003, 0.009, 7.848], [1.533, 7.988, 7.841], [-1.542, 7.96, 7.836], [-3.079, 10.648, 7.874], [1.528, 2.648, 7.892], [-1.54, 2.688, 7.917], [-0.311, 5.248, 9.678], [-1.805, 7.656, 9.679], [-2.804, 5.419, 9.704], [1.637, 2.253, 9.747], [-3.379, 10.792, 9.758], [-1.434, 3.094, 9.781], [-4.172, 8.358, 9.998], [0.149, 0.131, 10.076], [1.2, 6.266, 11.052], [-0.172, 8.469, 11.178], [2.387, 3.93, 11.292], [0.122, 2.559, 11.579], [-1.844, 11.043, 11.604], [-4.138, 9.856, 12.083], [-2.181, 6.061, 12.322], [-0.132, 0.285, 13.156], [-1.874, 3.477, 13.203], [0.275, 5.03, 13.182], [2.142, 1.628, 13.211], [-1.946, 8.722, 13.352], [-4.303, 7.549, 13.372], [-1.999, 6.338, 14.901], [-4.156, 9.884, 14.793], [0.098, 2.591, 14.768], [0.36, 7.588, 14.592], [-1.846, 11.19, 14.797], [2.364, 3.953, 14.816], [-2.099, 3.854, 16.118], [0.174, 5.245, 16.167], [-4.247, 7.363, 16.259], [-1.927, 8.676, 16.267], [-0.119, 0.242, 16.365], [2.193, 1.553, 16.272], [0.238, 7.585, 17.486], [-1.787, 11.011, 17.607], [2.407, 4.218, 17.525], [-2.125, 6.158, 17.694], [-4.118, 9.774, 17.772], [0.146, 2.898, 17.596]]}, "structure_relaxed_in_r2scan": {"lattice_angstrom": [[4.614, 2.664, 0.0], [-6.152, 10.655, 0.0], [1.493, -5.35, 34.553]], "species": ["Au", "Au", "Au", "Au", "Au", "Au", "Cu", "Cu", "Cu", "Au", "Au", "Au", "Au", "Au", "Au", "Au", "Au", "Si", "Si", "Si", "Si", "Si", "Si", "Si", "Si", "C", "C", "C", "C", "C", "C", "C", "C", "Si", "Si", "Si", "Si", "Si", "Si", "Si", "Si", "C", "C", "C", "C", "C", "C", "C", "C", "Si", "Si", "Si", "Si", "Si", "Si", "Si", "Si", "C", "C", "C", "C", "C", "C", "C", "C", "Si", "Si", "Si", "Si", "Si", "Si", "Si", "Si", "C", "C", "C", "C", "C", "C", "C", "C", "Si", "Si", "Si", "Si", "Si", "Si", "Si", "Si", "C", "C", "C", "C", "C", "C", "C", "C", "Si", "Si", "Si", "Si", "Si", "Si", "Si", "Si", "C", "C", "C", "C", "C", "C", "C", "C", "Si", "Si", "Si", "Si", "Si", "Si", "Si", "Si", "C", "C", "C", "C", "C", "C", "C", "C", "Si", "Si", "Si", "Si", "Si", "Si", "Si", "Si", "C", "C", "C", "C", "C", "C", "C", "C", "Si", "Si", "Si", "Si", "Si", "Si", "Au", "Au", "Cu", "Au", "Au", "Cu", "Au", "Cu", "Au", "Au", "Au", "Au", "Au", "Au", "Au", "Cu", "Cu", "Cu", "Au", "Au", "Au", "Au", "Au", "Au", "Au", "Au", "Au", "Cu", "Cu", "Cu", "Au", "Au", "Au"], "cartesian_positions_angstrom": [[0.855, 6.929, -15.485], [0.454, 2.115, -15.284], [-3.426, 9.094, -15.308], [3.03, 3.086, -15.344], [-1.539, 11.347, -15.094], [-2.055, 6.54, -14.99], [-1.221, 4.114, -14.819], [-0.152, 9.216, -14.835], [1.342, 4.706, -14.245], [-1.124, 2.506, -12.792], [1.307, 7.779, -12.807], [1.757, 2.56, -12.77], [-1.486, 13.209, -12.792], [-4.521, 8.132, -12.771], [-3.126, 10.666, -12.777], [-1.602, 8.263, -12.768], [-0.531, 5.57, -12.724], [-1.524, 2.656, -10.426], [1.526, 7.988, -10.433], [1.55, 2.663, -10.404], [-0.01, 5.339, -10.413], [-4.604, 7.993, -10.394], [-6.142, 10.652, -10.4], [-3.084, 10.664, -10.38], [-1.544, 8.016, -10.382], [1.548, 6.208, -9.8], [0.007, 3.559, -9.787], [-1.556, 6.234, -9.772], [3.087, 3.55, -9.771], [-1.537, 11.542, -9.768], [0.003, 8.886, -9.764], [-4.62, 11.547, -9.754], [-3.081, 8.896, -9.742], [1.542, 6.212, -7.896], [0.001, 3.558, -7.887], [3.079, 3.556, -7.877], [-1.545, 6.223, -7.88], [0.004, 8.883, -7.875], [-1.54, 11.544, -7.87], [-4.617, 11.546, -7.865], [-3.076, 8.889, -7.859], [-1.54, 4.442, -7.263], [0.003, 7.103, -7.26], [1.54, 4.44, -7.255], [0.0, 1.784, -7.249], [-3.076, 12.436, -7.246], [-3.077, 7.111, -7.244], [-1.534, 9.77, -7.242], [-4.618, 9.77, -7.242], [-3.075, 12.433, -5.35], [-0.0, 1.78, -5.354], [-1.535, 9.768, -5.35], [-4.614, 9.769, -5.349], [0.001, 7.102, -5.36], [-3.076, 7.105, -5.353], [1.537, 4.441, -5.357], [-1.54, 4.44, -5.362], [-1.537, 11.544, -4.72], [1.537, 0.891, -4.722], [0.002, 8.878, -4.722], [-3.075, 8.88, -4.72], [1.538, 6.216, -4.725], [-1.538, 6.215, -4.725], [3.076, 3.555, -4.724], [-0.002, 3.555, -4.724], [-1.538, 11.543, -2.832], [1.538, 0.888, -2.832], [0.0, 8.879, -2.832], [-3.076, 8.879, -2.832], [1.538, 6.215, -2.832], [-1.538, 6.215, -2.832], [3.076, 3.552, -2.832], [0.0, 3.552, -2.832], [0.0, 10.655, -2.209], [-3.076, 10.655, -2.209], [-3.076, 5.327, -2.209], [-1.538, 7.991, -2.209], [-1.538, 2.664, -2.209], [0.0, 5.327, -2.209], [0.0, 0.0, -2.209], [1.538, 2.664, -2.209], [0.0, 10.655, -0.315], [-3.076, 10.655, -0.315], [-3.076, 5.327, -0.315], [-1.538, 7.991, -0.315], [-1.538, 2.664, -0.315], [0.0, 5.327, -0.315], [0.0, 0.0, -0.315], [1.538, 2.664, -0.315], [-1.538, 11.543, 0.315], [1.538, 0.888, 0.315], [0.0, 8.879, 0.315], [-3.076, 8.879, 0.315], [1.538, 6.215, 0.315], [-1.538, 6.215, 0.315], [3.076, 3.552, 0.315], [0.0, 3.552, 0.315], [-1.538, 11.543, 2.203], [1.538, 0.888, 2.203], [0.0, 8.879, 2.203], [-3.076, 8.879, 2.203], [1.538, 6.215, 2.203], [-1.538, 6.215, 2.203], [3.076, 3.552, 2.203], [0.0, 3.552, 2.203], [-3.076, 12.431, 2.826], [0.0, 1.776, 2.826], [-1.538, 9.767, 2.826], [-4.614, 9.767, 2.826], [0.0, 7.103, 2.826], [-3.076, 7.103, 2.826], [1.538, 4.44, 2.826], [-1.538, 4.44, 2.826], [-3.07, 12.433, 4.731], [-0.005, 1.766, 4.724], [-1.533, 9.773, 4.727], [-4.614, 9.761, 4.723], [0.007, 7.11, 4.719], [-3.083, 7.106, 4.718], [1.54, 4.438, 4.727], [-1.535, 4.432, 4.714], [-1.537, 11.543, 5.37], [1.542, 0.887, 5.337], [0.0, 8.878, 5.368], [-3.067, 8.882, 5.342], [1.542, 6.217, 5.36], [-1.536, 6.212, 5.317], [3.068, 3.556, 5.38], [0.003, 3.54, 5.351], [-1.538, 6.208, 7.177], [-4.619, 11.528, 7.215], [0.011, 3.536, 7.238], [1.534, 6.218, 7.25], [-3.083, 8.877, 7.232], [-0.0, 8.891, 7.283], [3.084, 3.552, 7.3], [-1.527, 11.551, 7.297], [-4.597, 7.993, 7.832], [-0.002, 5.319, 7.828], [0.004, 0.013, 7.836], [1.546, 7.993, 7.852], [-1.539, 7.964, 7.838], [-3.075, 10.651, 7.873], [1.536, 2.647, 7.887], [-1.54, 2.686, 7.907], [-0.286, 5.216, 9.685], [-1.832, 7.692, 9.669], [-2.764, 5.424, 9.72], [1.681, 2.243, 9.73], [-3.382, 10.792, 9.749], [-1.447, 3.077, 9.76], [-4.168, 8.372, 9.995], [0.132, 0.12, 10.034], [1.197, 6.259, 11.064], [-0.183, 8.445, 11.157], [2.414, 3.92, 11.288], [0.137, 2.584, 11.538], [-1.854, 11.053, 11.588], [-4.152, 9.885, 12.082], [-2.275, 6.004, 12.402], [-0.168, 0.296, 13.142], [-1.845, 3.391, 13.186], [0.234, 5.066, 13.187], [2.1, 1.646, 13.214], [-1.952, 8.681, 13.349], [-4.361, 7.59, 13.331], [-1.984, 6.377, 14.961], [-4.173, 9.882, 14.777], [0.077, 2.566, 14.79], [0.389, 7.614, 14.558], [-1.874, 11.195, 14.778], [2.326, 3.936, 14.857], [-2.091, 3.866, 16.071], [0.164, 5.274, 16.135], [-4.256, 7.375, 16.211], [-1.947, 8.7, 16.241], [-0.148, 0.22, 16.359], [2.17, 1.517, 16.235], [0.202, 7.599, 17.397], [-1.788, 11.0, 17.588], [2.41, 4.254, 17.506], [-2.161, 6.135, 17.701], [-4.134, 9.78, 17.757], [0.158, 2.908, 17.557]]}}, {"contact_face": "(111)", "contact_strains_percent": [-6.1, -6.1], "area_angstrom2": 24.6, "formula": "C24Au17Cu5Si26", "electron_barrier_eV": 1.94, "hole_barrier_eV": 1.2, "interface_energy_J_per_m2": 0.81, "rough_electron_barrier_at_the_opposite_face_eV": 1.68, "k_mesh": [6, 6, 1], "largest_force_eV_per_angstrom": 0.05, "relaxation_settled": true, "thickest_mixed_layer_angstrom": 0.0, "contact_atoms": 22, "contact_atoms_over_3.6_angstrom_from_the_semiconductors": 15, "structure_from_the_learned_potential": {"lattice_angstrom": [[4.614, 2.664, 0.0], [-4.614, 2.664, 0.0], [0.75, -0.459, 36.442]], "species": ["Au", "Cu", "Au", "Au", "Au", "Au", "Au", "Si", "Si", "Si", "C", "C", "C", "Si", "Si", "Si", "C", "C", "C", "Si", "Si", "Si", "C", "C", "C", "Si", "Si", "Si", "C", "C", "C", "Si", "Si", "Si", "C", "C", "C", "Si", "Si", "Si", "C", "C", "C", "Si", "Si", "Si", "C", "C", "C", "Si", "Si", "Si", "C", "C", "C", "Si", "Si", "Au", "Au", "Cu", "Au", "Au", "Au", "Cu", "Cu", "Au", "Au", "Au", "Cu", "Au", "Au", "Au"], "cartesian_positions_angstrom": [[4.655, 2.732, -15.721], [0.04, 2.72, -15.116], [2.352, 1.388, -14.97], [2.343, 4.05, -15.532], [-1.466, 2.524, -12.809], [1.488, 2.85, -12.798], [4.572, 2.651, -12.832], [-1.526, 2.656, -10.401], [1.538, 2.682, -10.395], [-0.003, 5.329, -10.419], [3.081, 3.55, -9.755], [-3.072, 3.556, -9.79], [-0.002, 3.558, -9.761], [3.077, 3.552, -7.868], [-3.076, 3.554, -7.883], [-0.001, 3.555, -7.87], [0.002, 1.778, -7.253], [-1.541, 4.44, -7.252], [1.537, 4.444, -7.254], [0.002, 1.777, -5.355], [1.539, 4.443, -5.355], [-1.538, 4.44, -5.355], [1.539, 0.889, -4.721], [-1.537, 0.889, -4.723], [0.001, 3.553, -4.723], [1.538, 0.888, -2.832], [-1.538, 0.888, -2.832], [0.0, 3.552, -2.832], [-1.538, 2.664, -2.209], [0.0, 0.0, -2.209], [1.538, 2.664, -2.209], [-1.538, 2.664, -0.315], [0.0, 0.0, -0.315], [1.538, 2.664, -0.315], [1.538, 0.888, 0.315], [-1.538, 0.888, 0.315], [0.0, 3.552, 0.315], [1.538, 0.888, 2.203], [-1.538, 0.888, 2.203], [0.0, 3.552, 2.203], [0.0, 1.776, 2.826], [1.538, 4.44, 2.826], [-1.538, 4.44, 2.826], [0.003, 1.776, 4.723], [1.534, 4.443, 4.725], [-1.539, 4.436, 4.721], [1.542, 0.892, 5.369], [-1.542, 0.888, 5.337], [-0.001, 3.547, 5.356], [3.086, 3.535, 7.22], [-0.005, 3.562, 7.257], [1.525, 0.881, 7.281], [-0.007, 5.323, 7.817], [-1.53, 2.648, 7.868], [1.537, 2.669, 7.879], [1.613, 3.056, 9.73], [-1.595, 2.291, 9.719], [-4.659, 2.713, 9.984], [2.313, 1.324, 11.339], [0.003, 2.668, 11.381], [1.859, 4.043, 12.68], [-0.286, 0.325, 12.73], [-0.811, 3.074, 13.939], [1.558, 1.774, 13.94], [3.026, 0.946, 16.498], [0.973, -0.417, 15.374], [0.661, 2.232, 16.395], [-1.468, 0.656, 15.426], [-0.331, 0.208, 17.968], [1.966, 1.622, 18.915], [-2.609, 1.601, 17.975], [-0.354, 2.927, 18.934]]}, "structure_relaxed_in_r2scan": {"lattice_angstrom": [[4.614, 2.664, 0.0], [-4.614, 2.664, 0.0], [0.747, -0.437, 36.361]], "species": ["Au", "Cu", "Au", "Au", "Au", "Au", "Au", "Si", "Si", "Si", "C", "C", "C", "Si", "Si", "Si", "C", "C", "C", "Si", "Si", "Si", "C", "C", "C", "Si", "Si", "Si", "C", "C", "C", "Si", "Si", "Si", "C", "C", "C", "Si", "Si", "Si", "C", "C", "C", "Si", "Si", "Si", "C", "C", "C", "Si", "Si", "Si", "C", "C", "C", "Si", "Si", "Au", "Au", "Cu", "Au", "Au", "Au", "Cu", "Cu", "Au", "Au", "Au", "Cu", "Au", "Au", "Au"], "cartesian_positions_angstrom": [[4.661, 2.742, -15.727], [0.049, 2.721, -15.1], [2.363, 1.401, -14.906], [2.348, 4.062, -15.517], [-1.449, 2.496, -12.778], [1.468, 2.885, -12.77], [4.557, 2.646, -12.806], [-1.529, 2.656, -10.398], [1.535, 2.681, -10.394], [-0.007, 5.327, -10.424], [3.079, 3.548, -9.756], [-3.075, 3.555, -9.8], [-0.004, 3.556, -9.764], [3.078, 3.549, -7.871], [-3.075, 3.552, -7.887], [-0.002, 3.553, -7.874], [0.003, 1.775, -7.254], [-1.54, 4.438, -7.25], [1.538, 4.442, -7.255], [0.002, 1.775, -5.356], [1.538, 4.441, -5.356], [-1.539, 4.438, -5.354], [1.538, 0.887, -4.722], [-1.538, 0.888, -4.725], [0.0, 3.552, -4.725], [1.538, 0.888, -2.832], [-1.538, 0.888, -2.832], [0.0, 3.552, -2.832], [-1.538, 2.664, -2.209], [0.0, 0.0, -2.209], [1.538, 2.664, -2.209], [-1.538, 2.664, -0.315], [0.0, 0.0, -0.315], [1.538, 2.664, -0.315], [1.538, 0.888, 0.315], [-1.538, 0.888, 0.315], [0.0, 3.552, 0.315], [1.538, 0.888, 2.203], [-1.538, 0.888, 2.203], [0.0, 3.552, 2.203], [0.0, 1.776, 2.826], [1.538, 4.44, 2.826], [-1.538, 4.44, 2.826], [0.007, 1.773, 4.725], [1.536, 4.442, 4.726], [-1.536, 4.434, 4.723], [1.546, 0.89, 5.371], [-1.539, 0.886, 5.336], [0.001, 3.545, 5.356], [3.09, 3.538, 7.214], [0.002, 3.554, 7.255], [1.537, 0.882, 7.285], [-0.001, 5.321, 7.812], [-1.523, 2.645, 7.875], [1.546, 2.671, 7.879], [1.62, 3.067, 9.721], [-1.578, 2.27, 9.714], [-4.646, 2.692, 9.962], [2.305, 1.31, 11.359], [0.01, 2.682, 11.367], [1.788, 4.054, 12.722], [-0.335, 0.374, 12.715], [-0.825, 3.087, 13.933], [1.532, 1.756, 13.937], [3.02, 0.961, 16.479], [0.966, -0.416, 15.383], [0.639, 2.229, 16.369], [-1.482, 0.651, 15.385], [-0.316, 0.191, 17.924], [1.963, 1.626, 18.868], [-2.578, 1.598, 17.942], [-0.348, 2.949, 18.904]]}}], "notes_on_the_results": {"notes": ["the search could add or remove atoms at the chemical potentials given, as if from a reservoir, and the interface energy includes what that gained; had the two crystals been their only source, with pure elements left over, the same cells would give 1.51 J/m², or less if those elements reacted in turn", "in cell 3 the thin contact has sheared, changed its structure or lost its order, as most atoms in its middle have left its crystal's sites, and the interface energy includes what that gained"]}, "run_times": ["structure search with the learned potential PET-MAD, 3 runs (72 to 220 atoms): 448 to 1,129 s each on 16 vCPUs (AMD EPYC, Intel Xeon).", "r²SCAN relaxation in our DFT code, 2 runs (184 to 220 atoms): 351 to 747 s each on 16 vCPUs (AMD EPYC, Intel Xeon).", "r²SCAN single point in our DFT code (220 atoms): 1,133 s on 16 vCPUs (AMD EPYC).", "r²SCAN single point in our DFT code (184 atoms): 327 s on 16 vCPUs (AMD EPYC).", "structure search with the learned potential PET-MAD (72 atoms): 651 s on 16 vCPUs (AMD EPYC).", "r²SCAN relaxation of a contact's cell in our DFT code (72 atoms): 120 s on 16 vCPUs (Intel Xeon).", "r²SCAN single point of a contact's cell in our DFT code (72 atoms): 80 s on 16 vCPUs (Intel Xeon).", "r²SCAN single point of the bulk semiconductor in our DFT code (8 atoms): 3 s on 16 vCPUs (AMD EPYC).", "r²SCAN single points of the bulk references in our DFT code, 5 runs (1 to 8 atoms): 4 to 8 s each on 8 vCPUs (AMD EPYC, Intel Xeon).", "r²SCAN single points of the bulk references in our DFT code (2 atoms): 4 s on 16 vCPUs (AMD EPYC)."]}